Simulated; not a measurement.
{"formula": "SrZn2Al", "space_group": "Cmcm", "property": "orbital make-up of the electronic states", "method": {"name": "r²SCAN, with Löwdin's projections of the states", "program": "our DFT code", "known_error": "In our tests on 61 crystals, our DFT code and VASP agreed within 0.05 eV on a centre and 1 point on a share nine times in ten, but another choice of orbitals often changes a share by 10 to 60% of itself, and typically moves a centre by 0.1 eV, or by 0.3 for an early metal's d and 0.7 for a metal's p."}, "notes": ["Our DFT code projects the states on free atoms' orbitals, made orthogonal by Löwdin's method, and our own script averages over energy, so counts and shares are approximate.", "A shell's centre is the mean energy of the middle 80% of its filled states, over all its element's atoms, and its marks are the means around their 10% and 90% points. Its count includes its share of the bonds, so a formally empty shell has one too.", "In our tests against measurement (in arXiv:1505.05245 and arXiv:2007.11150), r²SCAN put the d states of Zn and Cd 1.6 to 3.2 eV too high.", "Energies are from the Fermi level, and states are counted down to −17 eV. A shell may have gaps between its marks, so its centre is a mean and needn't be a level. Weight in a distant band can pull a mark far out, and the centre too.", "Densities of states are of both spins, and are converged to about 5%, except beside narrow peaks and in dips. Those at the Fermi level are averaged over about 0.1 eV, so beside a steep edge they take in its tail.", "The rest of the states lies in shells that aren't named, such as most elements' outer s, or in no orbital, as between the atoms. Most metals' empty p shells aren't projected on, so their neighbours' counts and shares take in part of that weight.", "The empty d shell of Sr is projected on for the shares, and not for the counts.", "The d shell of Sr is wide enough to take in part of the neighbours' states, so its weight at the Fermi level can be too high."], "structure": {"cell": {"a": 4.301, "b": 11.744, "c": 7.065}, "sites": [["Sr", "4c", 0, 0.0578, 0.25], ["Zn", "8f", 0, 0.3391, 0.067], ["Al", "4c", 0, 0.7744, 0.25]], "relaxed_in": "r²SCAN", "starting_structure": "a calculated one from the Alexandria database"}, "values": {"filled_shells": {"Zn 3d": {"electrons_per_atom": 10.0, "centre_eV": -7.35, "lower_mark_eV": -7.7, "upper_mark_eV": -7.1}, "Al 3p": {"electrons_per_atom": 3.5, "centre_eV": -2.39, "lower_mark_eV": -6.3, "upper_mark_eV": -0.4}}, "states_at_the_fermi_level_per_eV_per_atom": 0.35, "mean_states_per_eV_per_atom_in_ranges_from_the_fermi_level": {"−1.5 to 0 eV": 0.49, "−0.3 to 0 eV": 0.47, "0 to 0.3 eV": 0.31, "0 to 1.5 eV": 0.33}, "shares_at_the_fermi_level_percent": {"Sr 4d": 38, "Al 3p": 33, "Zn 3d": 1, "the rest": 27}, "states_at_the_fermi_level_per_eV_per_atom_of_its_element": {"Sr 4d": 0.54, "Zn 3d": 0.01, "Al 3p": 0.46}}, "ground_state": {"method": "r²SCAN", "program": "our DFT code", "energy_above_hull_meV_per_atom": 65, "magnetic_order": "none"}, "notes_on_the_results": {"notes": ["Within 1.5 eV of the Fermi level the density of states, per eV and atom and averaged over about 0.1 eV, is highest (0.60) at −0.30 eV. It stays above half of that from −2.33 to +0.42 eV, which reaches beyond those 1.5 eV. Within 1.5 eV of the Fermi level it is lowest (0.26) at +0.60 eV."]}, "run_times": {"this_property": ["Our DFT code, r²SCAN single point with density of states, 2 runs (8 atoms, 405 k-points, 2,560-point k-mesh for the density of states): 18 to 21 s each on 16 vCPUs (AMD EPYC).", "Of these, the runs added for the analysis of the shells (methods run: r²SCAN) used 4.8 vCPU-minutes.", "Of these, the runs added for the analysis of the Fermi level (methods run: r²SCAN) used 5.6 vCPU-minutes.", "A calculation may also rest on runs that weren't added for it."]}}